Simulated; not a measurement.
{"formula": "TlNbO4", "space_group": "P2/c", "property": "band gap under pressure", "method": {"name": "r²SCAN, from cells of slightly less and more volume with the shape and atoms relaxed, at 0 K", "program": "dft", "known_error": "In our tests of r²SCAN on nine mostly stiff crystals without moments, the gap's dE/d ln V was on average 1.0 eV from the measured one and its dE/dP 7 meV per GPa, though a soft crystal's error per GPa can be many times that."}, "notes": ["The slopes leave out spin–orbit coupling, which can change them.", "The remaining notes are on the crystal's structure and ground state.", "The gap in r²SCAN is typically 20 to 30% too narrow, by our tests."], "caution": "Some of these results are doubtful; see the notes after them.", "structure": {"cell": {"a": 4.999, "b": 5.9, "c": 5.222, "beta": 91.75}, "sites": [["Tl", "2e", 0, 0.1944, 0.25], ["Nb", "2f", 0.5, 0.6789, 0.25], ["O", "4g", 0.2468, 0.1205, 0.6049], ["O", "4g", 0.2915, 0.4041, 0.0533]], "relaxed_in": "r²SCAN", "starting_structure": "a calculated one, made by putting other elements into a structure from the Materials Project or the Crystallography Open Database and relaxing it with the learned potential PET-OMat"}, "values": {"gap_slope_with_pressure_meV_per_GPa": 30.0, "gap_slope_with_log_volume_eV": -4.43, "least_direct_gap_slope_with_log_volume_eV": null, "hydrostatic_bulk_modulus_GPa": 148}, "ground_state": {"method": "r²SCAN", "program": "dft", "energy_above_hull_meV_per_atom": 0, "band_gap_eV": 2.62, "band_gap_with_spin_orbit_eV": 2.62, "magnetic_order": "none"}, "notes_on_the_results": {"notes": ["With 2% less and more volume (steps of 0.02 in ln V), and the shape and atoms relaxed, the pressure changes by +3.07 and −2.84 GPa, which is a bulk modulus of 148 GPa. Each 1% of volume changes a by 0.19%, b by 0.53% and c by 0.28%, and the angles too.", "The r²SCAN gap changes by +87 meV when squeezed and by −90 meV when stretched, so dE/d ln V is −4.43 eV and dE/dP is 30.0 meV per GPa.", "The least direct gap changes by +74 meV when squeezed and by −85 meV when stretched. Those make no single slope. The squeezed side alone gives a dE/d ln V of −3.71 eV and the stretched side −4.26, and neither counts as a result."]}, "run_times": {"this_property": ["r²SCAN relaxation in a fixed cell, 5 runs (12 atoms, 240 k-points): from 18 s (1 step) to 62 s (6 steps) on 4 vCPUs (Intel Xeon), summing to 4.0 min.", "r²SCAN relaxation in a fixed cell, 4 runs (12 atoms, 240 k-points, 4 steps): 7 to 24 s each on 16 vCPUs, summing to 68 s.", "r²SCAN single point with band energies, 3 runs (12 atoms, 60 k-points, bands at 73 k-points): 15 s each on 4 vCPUs (Intel Xeon), summing to 45 s.", "Together these used 37 vCPU-minutes."]}}